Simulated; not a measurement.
{"formula": "K3PaF7", "space_group": "Cm", "property": "magnetic ground state among collinear orders", "method": {"name": "r²SCAN", "program": "dft", "known_error": "On compounds of Ce, Yb and the actinides in our tests, it told rightly whether a magnet has a net moment or is an antiferromagnet in 29 of 41, and gave moments to 30 of 43 that have no magnetic order. Its competing phases and elements may have used any of our builds. Put on one zero, their energies agreed within 0.13 meV per atom in nine of ten, but about one magnetic run in fifty ended in another state."}, "notes": ["The moments are spins alone, and a site's is that within a sphere whose radius is about 0.4 of its atom's shortest bond.", "The values with spin–orbit coupling rest on a further run, with no atom moved and the spins started along c. All the others leave it out.", "Few compounds of Pa have been made, so a missing competing phase is likelier than usual.", "A partly filled 5f shell has several states in r²SCAN, and a calculation can end in one that is up to 0.1 eV per atom above the lowest, with another gap and another ranking of the magnetic orders.", "The moments on protactinium are the spins alone, without the orbital moment, which opposes the spin and is usually as large or larger. The real moments on protactinium, and their order, may be quite different, or they may vanish.", "r²SCAN puts the filled 5f levels of protactinium too high and the empty ones too low, so the real gap may be much wider than r²SCAN's, as it was by 1.5 to 2 eV in our tests of three dioxides.", "With spin–orbit coupling a gap in r²SCAN is usually too narrow, so it needn't be nearer the real one than the gap without."], "caution": "Some of these results are doubtful; see the notes after them.", "values": {"magnetic_order": "ferromagnetic", "kind_of_order_is_decided_in_this_method": false, "net_moment_μB_per_formula_unit": 1.0, "magnetisation_T": 0.055, "site_moments_μB": {"Pa": 0.78}, "with_spin_orbit": {"sizes_of_spin_moments_μB": {"Pa": 0.72}, "net_spin_moment_μB_per_formula_unit": 0.94}, "without_it_on_the_same_k_points": {"sizes_of_spin_moments_μB": {"Pa": 0.78}, "net_spin_moment_μB_per_formula_unit": 1.0}}, "structure": {"cell": {"a": 8.736, "b": 8.314, "c": 7.159, "beta": 125.01}, "sites": [["K", "2a", 0, 0, 0], ["K", "4b", 0.0035, 0.2661, 0.5261], ["Pa", "2a", 0.4599, 0, 0.9925], ["F", "2a", 0.1362, 0, 0.758], ["F", "2a", 0.3626, 0, 0.2266], ["F", "2a", 0.6452, 0, 0.8688], ["F", "4b", 0.1341, 0.3066, 0.244], ["F", "4b", 0.3678, 0.2233, 0.7738]], "relaxed_in": "r²SCAN", "starting_structure": "a calculated one from the Alexandria database"}, "ground_state": {"method": "r²SCAN", "program": "dft", "energy_above_hull_meV_per_atom": 8}, "notes_on_the_results": {"notes": ["The lowest orders that were compared lie within 1 meV per magnetic atom of each other, so in this method the crystal would order only below about 10 K, if at all, unless other pairs of spins couple more strongly.", "The magnetic order is undecided, since the lowest states are too close to rank with confidence. One of them has opposed spins and no net moment, and the values are for another.", "This is the lowest state found from seven collinear starts. With the full k-points, and relaxed only where that promised a gain, the best other state, in which the share of Pa–Pa pairs that are opposed is none at 6.03 Å and all at 7.16 Å, lies within 0.1 meV per Pa of it."]}}